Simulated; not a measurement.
{"formula": "Ba2YAlSe5", "space_group": "P-1", "property": "point defect", "of": {"defect": "Al vacancy"}, "method": {"name": "r²SCAN+rVV10 supercell at one k-point, searched from several starting structures in PBEsol, corrected for its size, and set against HSE06's band edges", "program": "VASP 6.6.1, with our DFT code for the band edges and the permittivity, and pydefect 0.10.1 for the correction"}, "notes": ["Charges from +1 to −3 were calculated, in a supercell of 54 atoms whose images lie 10.6 Å apart. There, at one mean-value k-point, away from Γ, VASP relaxed 36 defect structures with PBEsol, and then, with r²SCAN+rVV10, the best at each charge that the defect held. A relaxation stops, often at its first step in the second functional, once it is predicted to gain under 4 meV more in the first or 8 meV in the second, and that gain is counted. One that runs out of steps may have up to 50 meV left. The size correction (after Kumagai and Oba) uses a static permittivity of 11.5 to 12.5 by axis.", "At a charge of −1 or above, the vacancy's holes can bond the anions around it in many ways. So further starting structures brought those anions together, or moved one towards the empty site. The most promising new structures, if any, were also relaxed in r²SCAN+rVV10, and count where it finds them clearly lower. A still lower one isn't ruled out.", "The remaining notes are on the crystal's structure and ground state.", "The gap in r²SCAN+rVV10 is typically 20 to 30% too narrow, by our tests."], "caution": "Some of these results are doubtful; see the notes after them.", "structure": {"cell": {"a": 7.293, "b": 8.683, "c": 9.424, "alpha": 103.57, "beta": 102.9, "gamma": 107.46}, "sites": [["Ba", "2i", 0.1308, 0.4759, 0.2893], ["Ba", "2i", 0.1627, 0.991, 0.2951], ["Y", "2i", 0.4977, 0.2295, 0.998], ["Al", "2i", 0.3044, 0.3717, 0.6899], ["Se", "2i", 0.008, 0.7582, 0.5057], ["Se", "2i", 0.2037, 0.9108, 0.9453], ["Se", "2i", 0.2117, 0.4076, 0.9252], ["Se", "2i", 0.4815, 0.6499, 0.6876], ["Se", "2i", 0.488, 0.1866, 0.6852]], "relaxed_in": "r²SCAN+rVV10", "starting_structure": "a guess, made by putting other elements into another crystal's structure, and relaxing or resizing it with learned potentials"}, "values": {"host_band_gap_eV": 2.53, "stable_charges": [1, -1, -2, -3], "further_charges_may_be_stable": true, "transition_levels": [{"charges": "+1/-1", "above_valence_band_eV": 0.94, "below_conduction_band_eV": 1.59}, {"charges": "-1/-2", "above_valence_band_eV": 1.5, "below_conduction_band_eV": 1.03}, {"charges": "-2/-3", "above_valence_band_eV": 1.88, "below_conduction_band_eV": 0.65}], "formation_energy_with_fermi_level_at_valence_band_top_eV": {"+1": 0.88, "0": 1.82, "-1": 2.75, "-2": 4.25, "-3": 6.12}, "formation_energy_with_fermi_level_in_mid_gap_eV": 1.48, "growth_for_these_energies": {"favours_the_defect": "most", "chemical_potentials_from_elements_at_0_K_eV": {"Al": -2.85}, "in_equilibrium_with": ["solid BaY₂Se₄ from the Materials Project", "solid BaSe from the Materials Project", "solid BaSe₃ from the Materials Project"]}, "opposite_growth": {"chemical_potentials_from_elements_at_0_K_eV": {"Al": 0.0}, "in_equilibrium_with": ["elemental Al"], "adds_to_formation_energy_eV": 2.85}, "unpaired_electrons": {"+1": 0, "-1": 0, "-2": 1, "-3": 0}, "capture_of_a_carrier": {"charge_before": -2, "captures": "hole", "zero_phonon_line_eV": 1.5, "relaxation_energy_eV": 1.05, "mean_phonon_energy_meV": 5, "huang_rhys_factor": 191.6, "classical_barrier_to_nonradiative_capture_eV": 0.05, "emission_peak_if_radiative_eV": null, "emission_width_at_300_K_eV": null}}, "ground_state": {"method": "r²SCAN+rVV10", "program": "our DFT code", "energy_above_hull_meV_per_atom": 0, "magnetic_order": "none"}, "notes_on_the_results": {"notes": ["Aligned by the mean electrostatic potential, HSE06's valence-band top lies 0.30 eV below r²SCAN+rVV10's, and its conduction-band bottom 0.17 eV above r²SCAN+rVV10's, whose gap is 2.06 eV with the supercell's settings. Unless it is said below, a deep level stays put while those edges move, so its depth changes by that edge's shift.", "The level (+1/−1) takes more than one electron at once, but there the charge 0 lies 0.01 eV higher, so near that a negative U isn't shown.", "At a charge of −3, its 4 nearest Se (at first 2.34 to 2.44 Å away) move about 0.15 Å outwards. At a charge of −2, with one unpaired electron and 68% of the atoms' spin on one Se, its 4 nearest Se (at first 2.34 to 2.44 Å away) move by up to 0.1 Å outwards and 0.1 Å inwards. At a charge of −1, its 4 nearest Se (at first 2.34 to 2.44 Å away) move by up to 0.4 Å outwards and 0.6 Å inwards, and two Se have formed a bond of 2.43 Å. At a charge of +1, one Se atom nearby moves 1.6 Å towards the site, and then has 2 Se at 2.36 Å.", "At a charge of −2 the defect can capture a hole from the valence-band top, which frees 1.50 eV. The atoms then move, by 12.4 amu^½ Å in mass-weighted distance, and give 1.05 eV to phonons, so the emission peaks at 0.45 eV. Of that relaxation, 0.16 eV is the correction for the cell's size, mostly for the ions' polarisation beyond it. The motion and its forces are only those within the cell. By the forces that set off that motion, the phonons' mean energy is 5 meV, and so the Huang–Rhys factor is 192. That makes the band 0.18 eV wide at half its height in the cold, and 0.55 eV at 300 K. The two states' parabolas cross 0.05 eV up, which is the classical barrier to capture without light. Any error in HSE06's gap passes into these energies. Stiff modes rule the phonons' mean energy, so the Huang–Rhys factor is a lower bound. By these energies so much of what the capture frees goes to phonons that it would hardly give light, so its peak and width are only for information. In our tests in GaN, this method's emission peaks were 0.15 to 0.9 eV too low.", "With the Fermi level less than 0.49 eV below the conduction-band bottom its energy is below zero, so it would form until it had pushed the Fermi level back.", "The size correction reaches 1.6 eV, so the energy at a charge of −3 is less sure. Only the nearest neighbours are listed, so longer bonds may be left out. HSE06 often makes so wide a gap too narrow, by a few tenths of an eV or, in the widest, by over 2 eV, so levels may lie further from one edge or both than is given, and one just inside the true gap may be missed. The edges' error also passes into the formation energies of charged states, and of those with a shallow or localised carrier."], "on_the_method": {"known_error": "This sort of defect wasn't checked systematically, but donors' levels deeper than 0.1 eV were 0.4 eV from measured ones on average, and anion vacancies' 0.6 eV; formation energies were 0.5 eV off for Schottky and Frenkel pairs, nearly all in halides, and a like calculation of neutral oxygen vacancies was 0.8 eV off."}}, "run_times": {"this_property": ["Our DFT code, r²SCAN single point (18 atoms, 24 k-points): 19 s on 4 vCPUs (AMD EPYC).", "Our DFT code, r²SCAN single point (18 atoms, 80 k-points): 17 s on 16 vCPUs (AMD EPYC).", "Our DFT code, r²SCAN single point with band energies, 3 runs (18 atoms, 24 k-points): from 10 s (bands at 14 k-points) to 22 s (bands at 93 k-points) on 16 vCPUs (AMD EPYC), summing to 44 s.", "Our DFT code, HSE06 single point with band energies (18 atoms, 24 k-points, bands at 1 k-point): 3.9 min on 32 vCPUs (Intel Xeon).", "Our DFT code, r²SCAN single point with band energies (18 atoms, 36 k-points, bands at 4 k-points): 8 s on 16 vCPUs (AMD EPYC).", "Our DFT code, r²SCAN DFPT Γ-point phonons, permittivity and Born charges with their ground state (18 atoms, 36 k-points, further k-points of its own for the field's response): 94 s on 16 vCPUs (AMD EPYC).", "pydefect, finite-size charge corrections, 39 runs: 2 to 4 s each on 4 vCPUs, summing to 91 s.", "Its runs, timed or not, include those on the perfect crystal, and any on an element, but not those behind its hull of competing phases."]}}